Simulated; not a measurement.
{"stack_from_the_bottom_up": "CoSi(001) | about 7.5 O atoms per nm² | CoSi(001)", "subject": "The electrical resistance and the adhesion of a join that holds foreign atoms, such as an etch, a precursor or the air leaves, as at the floor of a via in a chip's wiring.", "series": ["Conductors on both sides of about 7.5 O atoms per nm² (what changes is the conductor)", "O between two crystals of CoSi(001) (what changes is its amount)", "About 7.5 foreign atoms per nm² between two crystals of CoSi(001) (what changes is their element)"], "method": {"structure": "Plane-wave PAW r²SCAN in our DFT code, at 0 K, with a smooth cutoff centred on 540 eV and no spin–orbit coupling. The slab has 166 atoms and 77 Å², with vacuum beyond it and a dipole correction. Its crystals share one plane lattice, at which each bulk was relaxed along the normal. Each lead's outer planes keep that bulk's spacing, and the upper ones move as one block. The rest was relaxed with 12 k-points in the plane and 0.2 eV of Gaussian smearing, with spin. The candidate forms were ranked without spin, and only the lowest few were tried with it.", "search": "The learned potentials PET-MAD-XS and PET-MAD proposed forms, in 3,150 relaxations and short anneals. Those varied each crystal's translation and twin, the foreign atoms' places, those of a compound's unlike atoms, and the number of each lead's atoms at its face (by whole formula units), which come from or go to its bulk. The first, independent searches ended 0.16, 0.32, 0.53 and 0.58 J/m² over PET-MAD's lowest, and others went on from their forms, so a lower one may well exist. r²SCAN relaxed 12 forms, and the lowest that kept both leads' crystals whole is given. The faces, their orientation and the repeat were chosen, and the foreign atoms were kept at the join and from forming a gas's molecules, so their loss wasn't tried.", "resistance": "Landauer transmission at zero bias between two semi-infinite perfect crystals, from plane-wave PAW DFT in our DFT code, in r²SCAN, PBEsol and LDA, all on one structure. The junction's potential comes from a slab of 342 atoms, with about 15 Å or more of each crystal, k-points that span 38 Å or more, Fermi–Dirac occupations at 300 K and no search for lower electronic states. Each crystal's potential comes from a bulk run of its own. The plane waves fade out smoothly around 540 eV in r²SCAN, 510 eV in PBEsol and 540 eV in LDA. The conductance per area, G, is averaged over the electrons' energies at 300 K, with the atoms at rest, and is summed over 74 inequivalent k-points in r²SCAN, on a fixed mesh of 12×12. With G₁ and G₂ the perfect crystals' ballistic conductances, the specific resistance is 1/G − (1/G₁ + 1/G₂)/2, a formula that takes the arriving electrons' directions to be randomised. G is both spins' sum, as if they mixed freely in the crystals. 1 fΩ m² is 10⁻¹⁵ Ω m².", "adhesion": "The work of separation is the least that was found for a cut at the join, with the foreign atoms free to take any place on either face, so a fast crack may need more. The leads' atoms only relax after each such move, though that can rebuild a face. None comes from or goes to the bulk on parting, so the faces keep any vacancies of the join. The potentials relaxed 988 partings, and r²SCAN their best 6. Those came from two independent searches, whose works differed by 0.10 J/m² (4.9%). They tried other places for the foreign atoms only in cuts that ran among them or within about a plane of the nearest, though then from any depth, and only relaxed the other cuts. Each half keeps the stack's plane lattice, and was shaken and relaxed by r²SCAN, with no other search for reconstructions. The energies are single points with 24 k-points and 0.15 eV of smearing, extrapolated to none, each with a search for lower electronic states, which tries other magnetic orders in r²SCAN only. PBEsol and RPBE use r²SCAN's structures, scaled evenly to their own mean volume of the two leads."}, "checks_and_errors": {"resistance": "This method missed its lab check. On sharp joins of 27 pairs of elemental metals, the main method differed from the resistances measured in cold, mostly sputtered multilayers by a factor of 1.8 on average, with 16 too high, and several off by over threefold. A magnet counted by a quarter of the sum of its two spins' resistances. Without the 4 pairs that mix most in those samples the mean factor was 1.6. Where two pairs' measurements differ by over 75%, it ordered them rightly 83% of the time. Through a layer of h-BN it was many orders of magnitude under the one measurement, whose transferred sheet may not have been in clean contact. We found no usable measurement for a conducting liner, a residue or a compound's join. As a second code, SIESTA with TBtrans repeated 88 of our smaller junctions in PBEsol, on the same structures and by the same formula. Of those, 53 had a liner or residue, and 81 were drawn at random. It gave no result on 2 more. It hadn't finished 2 more. Our DFT code's whole resistance differed from SIESTA's by a median 1.9%, and by at most 17%.", "adhesion": "Works of adhesion missed our lab check, on 12 similar pairs, nearly all with Cu. Clean cells at 0 K differed from the measurements, most of which were made hot, by 99% of their size on average (10 too high).", "our_tests_of_these_stacks": "In 12 stacks, longer leads with refined k-points moved the resistance by under 4%, but by 9% through graphene. In eight, denser k-points moved the work by under 1%. The structure is far less sure. Nearly tied forms have differed twofold in resistance. In ten such joins a repeat of 1.6 to 2 times the area, with nearly the same amount, changed the resistance by a median 11% and by up to 33%. It changed the work by a median 11% and by up to 43%, except that the weakest join's doubled. Those changes include any misses of the searches. In 12 drawn at random, a search of twice the effort from another seed ended over 0.01 J/m² lower twice and higher twice, by up to 0.09 J/m² (about 4% of a typical work). ", "limits": "A join with foreign atoms is in the lowest form that was found with the conductors' faces free to rearrange, and not as a process would leave it. Leads of one conductor are aligned or twinned, so their clean join has no ordinary grain boundary and little or no resistance, whereas two conductors' has its own. The repeat is too small for wide islands. Semilocal functionals can make an oxide or a halide conduct too well."}, "layers_in_r²SCAN": {"lower CoSi": {"crystal": "B20", "surface_cells": 4, "principal_strains_in_the_plane_percent": [0.0, 0.0], "strain_along_the_normal_percent": 0.0}, "O": {"atoms": {"O": 6}, "atoms_per_nm2": 7.8, "range_of_their_heights_A": 2.47}, "upper CoSi": {"crystal": "B20", "surface_cells": 4, "principal_strains_in_the_plane_percent": [0.0, 0.0], "strain_along_the_normal_percent": 0.0, "least_angle_between_its_closest_rows_and_those_of_the_crystal_below_deg": 0}, "the_conductor's_atoms_at_the_join_beyond_two_perfect_faces": 0}, "resistance": {"by_method": {"PBEsol": {"specific_resistance_fOhm_m2": 30.9, "conductance_per_fOhm_m2": 0.0226, "perfect_crystal's_ballistic_conductance_per_fOhm_m2": 0.0749, "percent_of_channels_reflected": 69.8, "specific_resistance_by_spin_fOhm_m2": {"up": 52.8, "down": 76.1}, "program's_estimate_of_the_k_sum's_error_in_the_conductance_percent": 0.8}, "LDA": {"specific_resistance_fOhm_m2": 29.9, "conductance_per_fOhm_m2": 0.02341, "perfect_crystal's_ballistic_conductance_per_fOhm_m2": 0.0782, "percent_of_channels_reflected": 70.0, "specific_resistance_by_spin_fOhm_m2": {"up": 54.9, "down": 68.2}, "change_in_the_resistance_on_every_other_k_point_percent": -4.9}}, "range_across_methods_as_percent_of_their_mean": 128.4, "what_it_adds_to_a_via_of_10_by_10_nm_in_r²SCAN_ohm": 978, "spin": "r²SCAN's resistance is with spin, and with moments of up to 1.3 μB at or near the join. Without spin the same structure has 35.6 fΩ m² (64% less), though that slab has about 15 Å of each crystal, k-points that span 57 Å and Fermi–Dirac occupations at 300 K. PBEsol and LDA kept moments too, so the value without spin needn't be the truer one.", "r²SCAN_without_spin": {"specific_resistance_fOhm_m2": 35.6, "conductance_per_fOhm_m2": 0.01967, "perfect_crystal's_ballistic_conductance_per_fOhm_m2": 0.0657, "percent_of_channels_reflected": 70.1, "change_in_the_resistance_on_every_other_k_point_percent": 0.3, "doubts": ["In r²SCAN: the program recommends a higher cutoff, though in four stacks with CoSi one that was 1.6 times as high changed PBEsol's resistance by under 0.3%.", "Some of these results are doubtful; see the notes after them."], "notes_on_the_results": {"doubts": ["In r²SCAN: a crystal has few channels. "]}}}, "adhesion": {"the weakest cut": {"work_of_separation_J_m2": {"r²SCAN": 2.08, "PBEsol": 2.52, "RPBE": 1.58}, "O_atoms_on_each_half": {"lower": 5, "upper": 1}, "outer_layers_of_each_relaxed_half_ending_at_its_face": {"lower": "4 Co + 4 Si / 9 Co + 8 Si + 3 O (over 2.3 Å) / 2 O", "upper": "4 Co + 4 Si / 4 Co + 4 Si / 8 Si + 7 Co (over 1.0 Å) / 1 O"}, "work_functions_of_the_parted_faces_in_r²SCAN_eV": {"lower half": 5.16, "upper half": 4.89}}}, "other_low_forms": [{"r²SCAN_energy_over_the_given_form_J_m2": 0.035, "r²SCAN_specific_resistance_fOhm_m2": 100, "doubts": ["In r²SCAN: the program recommends a higher cutoff, though in four stacks with CoSi one that was 1.6 times as high changed PBEsol's resistance by under 0.3%.", "Some of these results are doubtful; see the notes after them."], "notes_on_the_results": {"doubts": ["In r²SCAN: a crystal has few channels. "]}}, {"r²SCAN_energy_over_the_given_form_J_m2": 0.038, "r²SCAN_specific_resistance_fOhm_m2": 61.1, "doubts": ["In r²SCAN: the program recommends a higher cutoff, though in four stacks with CoSi one that was 1.6 times as high changed PBEsol's resistance by under 0.3%.", "Some of these results are doubtful; see the notes after them."], "notes_on_the_results": {"doubts": ["In r²SCAN: a crystal has few channels. "]}}], "with_copper_for_comparison": {"Cu(111) | about 7.5 O atoms per nm² | Cu(111)": {"specific_resistance_fOhm_m2": {"r²SCAN": 1.27, "PBEsol": 1.19, "LAK": 1.32}, "work_of_separation_J_m2": {"r²SCAN": 1.55, "PBEsol": 1.49, "RPBE": 0.67}}}, "bonds_and_charges_in_r²SCAN": {"O": {"its_atoms": {"O": {"atoms": 6, "mean_bader_charge_e": -1.66, "mean_hirshfeld_moment_muB": 0.01}}, "their_neighbours": {"O-O": {"shortest_A": 2.37}, "O-Si": {"shortest_A": 1.63, "within_2.12_A": {"for_each_atom": 2.2, "mean_A": 1.69}}, "O-Co": {"shortest_A": 1.91, "within_2.35_A": {"for_each_atom": 0.7, "mean_A": 1.96}}}, "the_leads'_atoms_within_its_range_of_heights": {"Co": {"atoms": 7, "mean_bader_charge_e": -0.21, "mean_hirshfeld_moment_muB": 0.92}, "Si": {"atoms": 4, "mean_bader_charge_e": 1.74, "mean_hirshfeld_moment_muB": -0.02}}, "the_leads'_atoms_that_it_touches_beyond_that_range": {"Si": {"atoms": 4, "mean_bader_charge_e": 1.23, "mean_hirshfeld_moment_muB": -0.02}, "Co": {"atoms": 3, "mean_bader_charge_e": -0.15, "mean_hirshfeld_moment_muB": 0.88}}}, "the leads' deeper relaxed planes": {"lower CoSi": {"Co": {"atoms": 16, "mean_bader_charge_e": -0.48, "mean_hirshfeld_moment_muB": 0.28}, "Si": {"atoms": 16, "mean_bader_charge_e": 0.51, "mean_hirshfeld_moment_muB": -0.02}}, "upper CoSi": {"Co": {"atoms": 16, "mean_bader_charge_e": -0.49, "mean_hirshfeld_moment_muB": 0.07}, "Si": {"atoms": 16, "mean_bader_charge_e": 0.51, "mean_hirshfeld_moment_muB": -0.01}}}, "net_bader_charge_e_per_nm2": {"O": -13.0}}, "notes": ["From the bottom up, the repeat's layers of atoms around the O are 4 Co + 4 Si / 4 Co + 4 Si / 9 Co + 8 Si + 5 O (over 2.5 Å) / 4 Si + 3 Co + 1 O / 4 Co + 4 Si / 4 Co + 4 Si / 4 Co + 4 Si, with 0.9, 2.3, 2.4, 1.0, 1.3 and 0.9 Å between their mean heights. The plane there that the fewest bonds between the leads' atoms cross has 39% as many as in the lower crystal, counting a bond as fading from 2.36 to 2.64 Å.", "On parting, 1 Si of the leads moved by over 1 Å (up to 1.3), and the work includes whatever that rebuilding gains.", "In r²SCAN, PBEsol and LDA: a crystal has few channels. ", "In r²SCAN, PBEsol and LDA: the program recommends a higher cutoff, though in four stacks with CoSi one that was 1.6 times as high changed PBEsol's resistance by under 0.3%.", "In PBEsol and LDA: some or all of the moments that the run started with faded.", "The largest moment between the leads is 1.3 μB in r²SCAN, 0.8 μB in PBEsol and 0.6 μB in LDA.", "r²SCAN found moments of up to 1.3 μB in the stack, 1.6 μB in the lower half and 1.1 μB in the upper half, counting the slab's far faces.", "PBEsol found moments of up to 0.8 μB in the stack and 1.3 μB in the lower half, counting the slab's far faces.", "RPBE found moments of up to 0.9 μB in the stack, 1.4 μB in the lower half and 0.6 μB in the upper half, counting the slab's far faces."], "structure": {"about": "The relaxed slab. Its first 32 atoms and its next 32 are perfect crystal, which the lower and the upper lead continue.", "cell_A": [[8.7648, 0.0, 0.0], [0.0, 8.7648, 0.0], [0.0, 0.0, 37.0]], "atoms_A": [["Co", 3.106, 2.191, 9.606], ["Co", 3.106, 6.574, 9.606], ["Co", 7.488, 2.191, 9.606], ["Co", 7.488, 6.574, 9.606], ["Si", 2.238, 0.047, 9.559], ["Si", 2.238, 4.429, 9.559], ["Si", 6.621, 0.047, 9.559], ["Si", 6.621, 4.429, 9.559], ["Si", 0.868, 2.238, 8.738], ["Si", 0.868, 6.621, 8.738], ["Si", 5.25, 2.238, 8.738], ["Si", 5.25, 6.621, 8.738], ["Co", 0.0, 0.0, 8.691], ["Co", 0.0, 4.382, 8.691], ["Co", 4.382, 0.0, 8.691], ["Co", 4.382, 4.382, 8.691], ["Co", 2.191, 0.915, 7.415], ["Co", 2.191, 5.297, 7.415], ["Co", 6.574, 0.915, 7.415], ["Co", 6.574, 5.297, 7.415], ["Si", 3.059, 3.059, 7.368], ["Si", 3.059, 7.441, 7.368], ["Si", 7.441, 3.059, 7.368], ["Si", 7.441, 7.441, 7.368], ["Si", 0.047, 0.868, 6.547], ["Si", 0.047, 5.25, 6.547], ["Si", 4.429, 0.868, 6.547], ["Si", 4.429, 5.25, 6.547], ["Co", 0.915, 3.106, 6.5], ["Co", 0.915, 7.488, 6.5], ["Co", 5.297, 3.106, 6.5], ["Co", 5.297, 7.488, 6.5], ["Co", 2.982, 2.139, 25.39], ["Co", 2.982, 6.522, 25.39], ["Co", 7.364, 2.139, 25.39], ["Co", 7.364, 6.522, 25.39], ["Si", 2.114, 8.666, 25.437], ["Si", 2.114, 4.283, 25.437], ["Si", 6.497, 8.666, 25.437], ["Si", 6.497, 4.283, 25.437], ["Si", 5.126, 2.092, 26.258], ["Si", 5.126, 6.474, 26.258], ["Si", 0.744, 2.092, 26.258], ["Si", 0.744, 6.474, 26.258], ["Co", 4.259, 8.713, 26.305], ["Co", 4.259, 4.33, 26.305], ["Co", 8.641, 8.713, 26.305], ["Co", 8.641, 4.33, 26.305], ["Co", 2.067, 7.798, 27.581], ["Co", 2.067, 3.416, 27.581], ["Co", 6.45, 7.798, 27.581], ["Co", 6.45, 3.416, 27.581], ["Si", 2.935, 1.272, 27.628], ["Si", 2.935, 5.654, 27.628], ["Si", 7.317, 1.272, 27.628], ["Si", 7.317, 5.654, 27.628], ["Si", 4.306, 7.845, 28.449], ["Si", 4.306, 3.463, 28.449], ["Si", 8.688, 7.845, 28.449], ["Si", 8.688, 3.463, 28.449], ["Co", 5.173, 1.224, 28.496], ["Co", 5.173, 5.607, 28.496], ["Co", 0.791, 1.224, 28.496], ["Co", 0.791, 5.607, 28.496], ["Co", 0.157, 0.153, 17.515], ["Co", 0.843, 7.624, 15.234], ["Co", 6.64, 0.947, 16.318], ["Co", 6.677, 5.393, 16.416], ["Si", 2.538, 3.032, 16.453], ["Si", 2.428, 7.64, 16.759], ["Si", 7.357, 3.051, 16.288], ["Si", 7.417, 7.585, 16.216], ["Si", 0.093, 1.022, 15.404], ["Si", 0.145, 5.374, 15.45], ["Si", 4.465, 0.909, 15.442], ["Co", 0.811, 3.181, 15.139], ["Co", 5.34, 3.07, 15.204], ["Co", 5.326, 7.479, 15.257], ["Co", 3.112, 2.117, 14.018], ["Co", 3.148, 6.498, 13.961], ["Co", 7.473, 2.193, 14.0], ["Co", 7.501, 6.578, 14.036], ["Si", 2.25, 0.015, 13.972], ["Si", 2.228, 4.435, 13.96], ["Si", 6.631, 0.074, 14.028], ["Si", 6.638, 4.473, 14.076], ["Si", 0.853, 2.229, 13.12], ["Si", 0.888, 6.615, 13.176], ["Si", 5.228, 2.233, 13.115], ["Si", 5.239, 6.613, 13.149], ["Co", 8.715, -0.007, 13.076], ["Co", 8.703, 4.399, 13.064], ["Co", 4.363, 8.749, 13.108], ["Co", 4.351, 4.351, 13.07], ["Co", 2.19, 0.91, 11.819], ["Co", 2.189, 5.303, 11.801], ["Co", 6.574, 0.919, 11.83], ["Co", 6.559, 5.3, 11.856], ["Si", 3.041, 3.052, 11.76], ["Si", 3.06, 7.436, 11.767], ["Si", 7.432, 3.057, 11.765], ["Si", 7.432, 7.437, 11.761], ["Si", 0.046, 0.869, 10.941], ["Si", 0.048, 5.26, 10.94], ["Si", 4.43, 0.864, 10.946], ["Si", 4.428, 5.257, 10.942], ["Co", 0.904, 3.107, 10.891], ["Co", 0.919, 7.494, 10.9], ["Co", 5.302, 3.122, 10.898], ["Co", 5.297, 7.49, 10.897], ["Co", 2.022, 7.742, 18.958], ["Co", 0.754, 1.167, 19.793], ["Co", 6.537, 7.755, 18.543], ["Co", 6.607, 3.373, 18.707], ["Si", 2.863, 1.096, 18.858], ["Si", 4.335, 5.441, 15.755], ["Si", 7.31, 1.254, 18.671], ["Si", 7.345, 5.564, 18.793], ["Si", 4.298, 7.838, 19.47], ["Si", 4.478, 3.396, 19.676], ["Si", 8.637, 7.811, 19.61], ["Si", 8.737, 3.356, 19.668], ["Co", 5.178, 1.19, 19.694], ["Co", 5.279, 5.672, 19.768], ["Co", 0.036, 4.185, 17.514], ["Co", 0.757, 5.555, 19.817], ["Co", 3.005, 2.163, 20.926], ["Co", 2.995, 6.533, 21.012], ["Co", 7.354, 2.094, 20.983], ["Co", 7.358, 6.548, 20.984], ["Si", 2.106, 8.669, 21.099], ["Si", 2.121, 4.263, 21.041], ["Si", 6.493, 8.657, 20.964], ["Si", 6.54, 4.253, 20.987], ["Si", 5.14, 2.064, 21.857], ["Si", 5.12, 6.502, 21.855], ["Si", 0.747, 2.097, 21.857], ["Si", 0.73, 6.487, 21.876], ["Co", 4.244, 8.723, 21.912], ["Co", 4.275, 4.338, 21.888], ["Co", 8.597, 8.719, 21.932], ["Co", 8.618, 4.327, 21.92], ["Co", 2.062, 7.792, 23.207], ["Co", 2.077, 3.405, 23.19], ["Co", 6.452, 7.798, 23.176], ["Co", 6.447, 3.413, 23.182], ["Si", 2.939, 1.273, 23.236], ["Si", 2.935, 5.645, 23.232], ["Si", 7.305, 1.274, 23.235], ["Si", 7.306, 5.652, 23.233], ["Si", 4.311, 7.841, 24.047], ["Si", 4.313, 3.46, 24.046], ["Si", 8.683, 7.843, 24.059], ["Si", 8.69, 3.459, 24.052], ["Co", 5.172, 1.221, 24.105], ["Co", 5.169, 5.608, 24.101], ["Co", 0.79, 1.225, 24.103], ["Co", 0.789, 5.604, 24.106], ["O", 1.933, 3.991, 17.683], ["O", 3.191, 6.097, 16.917], ["O", 3.927, 4.692, 18.765], ["O", 3.033, 1.77, 17.363], ["O", 3.978, 3.894, 16.297], ["Co", 0.219, 6.565, 17.518], ["Si", 2.468, 5.439, 18.378], ["O", 3.889, 8.403, 16.382]]}, "run_times": ["r²SCAN relaxation of a bulk crystal, in our DFT code (8 atoms): 12 s on 16 vCPUs (AMD EPYC).", "r²SCAN relaxation of the bulk crystals on their common plane lattice, in our DFT code (8 atoms): 23 s on 16 vCPUs (AMD EPYC).", "search for the stack's forms with the learned potentials PET-MAD-XS and PET-MAD, 10 runs (166 to 172 atoms): 1,901 to 11,721 s each on 16 vCPUs (AMD EPYC, Intel Xeon).", "r²SCAN relaxation of the stack, in our DFT code, 15 runs (162 to 172 atoms): 19 to 177 s each on one H200.", "r²SCAN single point of a strained bulk crystal, in our DFT code (8 atoms): 44 s on 16 vCPUs (AMD EPYC).", "r²SCAN relaxation of the stack, in our DFT code (164 atoms): 32 s on one H100.", "r²SCAN single point, in our DFT code, 10 runs (80 to 166 atoms): 162 to 521 s each on one H200.", "search for the weakest cut with the learned potentials PET-MAD-XS and PET-MAD, 2 runs (166 atoms): 661 to 874 s each on 16 vCPUs (AMD EPYC, Intel Xeon).", "r²SCAN relaxation of one of the parted halves, in our DFT code, 14 runs (79 to 87 atoms): 10 to 54 s each on one H200.", "PBEsol relaxation of a bulk crystal, in our DFT code (8 atoms): 11 s on 16 vCPUs (AMD EPYC).", "PBEsol single point, in our DFT code, 3 runs (80 to 166 atoms): 22 to 61 s each on one H200.", "RPBE relaxation of a bulk crystal, in our DFT code (8 atoms): 15 s on 16 vCPUs (AMD EPYC).", "RPBE single point, in our DFT code (86 atoms): 23 s on one H200.", "r²SCAN single point, in our DFT code (80 atoms): 114 s on one H100.", "RPBE single point, in our DFT code, 2 runs (80 to 166 atoms): 43 to 104 s each on one H100.", "r²SCAN transmission in our DFT code, 4 runs (342 atoms): 340 to 654 s each on one H100.", "PBEsol transmission in our DFT code, 2 runs (342 atoms): 407 to 1,754 s each on one H100.", "LDA transmission in our DFT code (342 atoms): 425 s on one H100."]}